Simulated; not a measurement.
{"formula": "ZrTiAs2", "space_group": "P6_3mc", "property": "optical response and colour of a metal", "method": {"name": "r²SCAN", "program": "dft", "known_error": "In our tests on 21 metals, its reflectance near 633 nm missed the measured one by 4 percentage points in the median, but by 19 to 28 in copper, TiN and AuAl₂, and in an earlier test by 38 in VN."}, "notes": ["The spectrum is that of independent particles, without local fields or spin–orbit coupling. The free electrons' damping isn't calculated, but taken as 0.1 eV. The transitions between bands are smeared by 0.1 eV, and their lifetimes, which would smooth peaks and dips, are left out.", "A reflectance is a flat surface's at normal incidence, and the colour is that of its mirror reflection in daylight. They and ε are means over polarisations. The film is free-standing and has that mean ε, and the sunlight is AM1.5G. The sphere is far smaller than the wavelength, and a value for a range is a mean over photon energy. The dip is the lowest clear local minimum from 390 to 750 nm, and its place is only rough.", "The lowest plasmon is taken as the first energy at which ε₁ rises through zero with an ε₂ under 2, or under 5 if that zero is sharp. The strongest peak of energy loss can lie far higher. Over 8 eV ε₁ often grazes zero, so the plasmon can be many eV wide, and another zero could have counted. Its energy hasn't been tested against measurement."], "values": {"unscreened_plasma_energy_of_free_electrons_eV": 2.62, "least_unscreened_plasma_energy_over_polarisations_eV": 2.04, "polarisation_of_plasmon_and_onset": "across c", "lowest_plasmon_eV": 19.15, "interband_onset_eV": null, "reflectance_percent": {"450 nm": 41, "550 nm": 46, "633 nm": 50, "650 nm": 52}, "permittivity_at_633_nm": {"ε1": -0.72, "ε2": 16}, "dip_in_reflectance": {"wavelength_nm": 470, "reflectance_percent": 41}, "interband_ε2": {"0.5 eV": 53, "0.75 eV": 44, "1 eV": 35, "1.25 eV": 32, "1.5 eV": 25, "2 eV": 15, "3 eV": 13, "5 eV": 9.1}, "plasmonic_quality_−ε1/ε2_at_633_nm": 0.05, "colour_CIELAB": {"L*": 74, "a*": 1, "b*": 5, "C*": 6}, "sunlight_absorbed_by_an_opaque_piece_percent": 47, "daylight_through_a_10_nm_film_percent": 32, "width_of_hyperbolic_range_eV": 0.0, "absorption_of_a_small_sphere_in_water_um2_per_um3": {"400 to 700 nm": 16, "700 to 1350 nm": 5.6}, "mean_interband_ε2_from_800_to_2500_nm": 37}, "structure": {"cell": {"a": 3.742, "c": 12.451}, "sites": [["Zr", "2b", "1/3", "2/3", 0], ["Ti", "2b", "1/3", "2/3", 0.2659], ["As", "2a", 0, 0, 0.3729], ["As", "2b", "1/3", "2/3", 0.6393]], "relaxed_in": "r²SCAN", "starting_structure": "a calculated one from the Open Quantum Materials Database"}, "ground_state": {"method": "r²SCAN", "program": "dft", "energy_above_hull_meV_per_atom": 9, "magnetic_order": "none"}, "notes_on_the_results": {"notes": ["The free electrons' plasma energy is 2.62 eV (2.9 across c and 2.0 along c). The plasmon is given for light polarised across c, where the crystal conducts best. That polarisation's ε₁ first rises through zero at 1.17 eV, but with an ε₂ of 22 that is too damped to count as a plasmon. The lowest zero that is sharp, or has little loss, is the plasmon at 19.15 eV.", "For light polarised across c, the ε₂ of the transitions between bands is already over 1 at 0.3 eV, the lowest energy that is looked at, so no onset is given. A clear window, in which it stays under 1 just above the plasmon, is looked for only where the plasmon lies under 5 eV.", "At 633 nm, by axis, ε is 1.9 + 14i across c and −5.9 + 19i along c. Depending on the polarisation, it reflects 46% across c and 60% along c, a contrast of 14 points.", "The absorption of a small sphere of it in water has no strong, clear peak between 0.5 and 5 eV, but rises to 52 μm² per μm³ by 5 eV. The sphere's plasmon needs ε₁ near −3.5 and a small ε₂.", "From 1.27 eV to 2.62 eV, ε₁ is negative for one polarisation and positive for another, and that is the widest of several such stretches. But to count as hyperbolic it has to be larger in size than ε₂ in both, and no such range is 0.05 eV wide. Within that stretch it comes nearest at 2.08 eV, where ε is 3.4 + 13i across c and −4.1 + 16i along c."]}, "run_times": {"this_property": ["r²SCAN single point with independent-particle optics (8 atoms, 576 k-points, 65 empty bands, k·p interpolation between the k-points): 43 min on 4 vCPUs (AMD EPYC)."]}}